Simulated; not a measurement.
{"formula": "MnFe2O4", "space_group": "Fd-3m", "property": "the band gap in LAK, TASK, mTASK or HLE17, semilocal stand-ins for a hybrid", "method": {"name": "a meta-GGA made for gaps, starting from the crystal as relaxed in r²SCAN+U (U = 1.7 eV on Mn and 2.5 eV on Fe)", "program": "VASP 6.6.1", "settings": {"functional": "HLE17"}, "run_in": "HLE17", "in_general": "Each meta-GGA is self-consistent on the ground state's structure and magnetic order, without spin–orbit coupling. In our tests against measured gaps, mean errors for s–p semiconductors and wide-gap insulators were: TASK +0.1 and −0.5 eV, mTASK +0.4 and +0.5, LAK −0.2 and −2.4, HLE17 −0.3 and −1.7, and r²SCAN −0.6 and −2.5. All were low for oxides with empty d shells, and TASK averaged −0.7 in oxides and fluorides. VASP gives the levels, and our own scripts find the band edges. Any check in GPAW calls Libxc through a wrapper of our own for LAK and HLE17, and makes some of its PAW files afresh.", "caveats": ["HLE17's authors scaled its exchange and correlation empirically, partly to match semiconductors' measured band gaps, and this crystal may have been among those used.", "It is calculated as a normal spinel, with all the Mn on the tetrahedral sites. Real samples are partly inverted."]}, "structure": {"origin_choice": 2, "cell": {"a": 8.532}, "sites": [["Mn", "8a", 0.125, 0.125, 0.125], ["Fe", "16d", 0.5, 0.5, 0.5], ["O", "32e", 0.2613, 0.2613, 0.2613]], "relaxed_in": "r²SCAN+U (U = 1.7 eV on Mn and 2.5 eV on Fe)", "starting_structure": "a measured one from the Crystallography Open Database"}, "values": {"band_gap_in_HLE17_in_eV": 0.52, "excess_of_the_least_direct_gap_over_the_band_gap_in_HLE17_in_eV": 0}, "notes_on_the_results": {"notes": ["Band gap in HLE17, by VASP, on the structure and in the magnetic order that r²SCAN+U gave: 0.52 eV, direct, at Γ. Both edges belong to the minority spin.", "Band gap in r²SCAN+U itself, by our DFT code in the ground state: 1.03 eV, direct, at Γ.", "Moments within atomic spheres in HLE17: Mn 4.02 μB (r²SCAN+U has 3.93), Fe 3.92 μB (r²SCAN+U has 3.99), O 0.32 μB (r²SCAN+U has 0.26)."]}, "run_times": {"this_calculation": ["VASP, HLE17 ground state and band-edge search, including its r²SCAN start (14 atoms, 4×4×4 k-mesh, spin-polarised): 10 min on 16 vCPUs (AMD EPYC)."]}}